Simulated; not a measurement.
{"formula": "Ba2YV3O11", "space_group": "P2_1/c", "property": "Bader charges", "method": {"name": "r²SCAN, with Bader's analysis of the density", "program": "our DFT code", "known_error": "In our tests on over 100 crystals, our DFT code's and VASP's mean charges of an element differed by 0.01 e in the median, and by about 0.3 e at most, in perchlorates, where our DFT code's match a calculation with all the electrons."}, "notes": ["Sites are numbered by element in the order of the structure's list, and are given only where an element's atoms differ by 0.05 e or more.", "A Bader charge is not an oxidation state: in a salt it's usually smaller, and in an alloy it also counts how the atoms share the space.", "Our own script averages the atoms' charges, and gives any maximum of the density on a bond between two like atoms of a non-metal or metalloid to those atoms.", "The remaining notes are on the crystal's structure and ground state.", "In our tests on thirteen oxides of pentavalent V, the gap in r²SCAN was from 13% narrower than the measured one to 30% wider, and more often wider."], "structure": {"cell": {"a": 12.334, "b": 7.672, "c": 11.171, "beta": 104.03}, "sites": [["Ba", "4e", 0.0535, 0.2445, 0.3916], ["Ba", "4e", 0.2735, 0.7252, 0.9462], ["Y", "4e", 0.4888, 0.0099, 0.2177], ["V", "4e", 0.181, 0.0166, 0.1752], ["V", "4e", 0.1911, 0.022, 0.6776], ["V", "4e", 0.4074, 0.2449, 0.9802], ["O", "4e", 0.1068, 0.5607, 0.7708], ["O", "4e", 0.1191, 0.5618, 0.0436], ["O", "4e", 0.1218, 0.5588, 0.5352], ["O", "4e", 0.1325, 0.5541, 0.286], ["O", "4e", 0.1645, 0.2518, 0.6684], ["O", "4e", 0.2877, 0.1455, 0.449], ["O", "4e", 0.3141, 0.5589, 0.723], ["O", "4e", 0.3271, 0.5434, 0.2079], ["O", "4e", 0.3865, 0.0297, 1.0029], ["O", "4e", 0.4801, 0.2317, 0.3634], ["O", "4e", 0.4927, 0.2006, 0.6233]], "relaxed_in": "r²SCAN", "starting_structure": "a calculated one from the Materials Project"}, "values": {"mean_charges_e": {"Ba": 1.68, "Y": 2.31, "V": 2.23, "O": -1.13}, "charges_of_unlike_sites_e": {"O1": -1.07, "O2": -1.07, "O3": -1.05, "O4": -1.04, "O5": -1.18, "O6": -1.06, "O7": -1.15, "O8": -1.16, "O9": -1.14, "O10": -1.24, "O11": -1.2}, "mean_basin_volumes_Å3": {"Ba": 23.7, "Y": 12.6, "V": 7.5, "O": 15.8}}, "ground_state": {"method": "r²SCAN", "program": "our DFT code", "energy_above_hull_meV_per_atom": 8, "magnetic_order": "none"}, "run_times": {"this_property": ["Our DFT code, r²SCAN single point with Bader charges (68 atoms, 36 k-points): 96 s on 16 vCPUs (Intel Xeon)."]}}